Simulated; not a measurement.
{"formula": "VO(SO4)", "space_group": "Pnma", "property": "electric field gradients and quadrupole couplings", "method": {"name": "r²SCAN+U (U = 1 eV on V)", "program": "dft", "known_error": "In our tests on 74 crystals, none a known magnet or with a U, 83 quadrupole couplings lay typically 10% from the measured ones, but small ones can be far off, and in four salts with nearly degenerate d orbitals Fe's Mössbauer splittings were mostly 1.6 to 3 times too large."}, "notes": ["The gradients are for atoms at rest. Vzz is the tensor's principal value of largest size. A coupling is the size of eQVzz/h, for the isotope's tabulated quadrupole moment Q (Stone, IAEA, INDC(NDS)-0833, 2021). A site's number counts its element's sites in the structure's order.", "The gradients are those of the magnetic state, whose order, uneven filling of the orbitals or slight distortion can give a site a gradient or an asymmetry that the structure's symmetry forbids. Where it makes a site's atoms differ, the largest is given. An NQR line leaves out the hyperfine field of that order, which would split it.", "The remaining notes are on the crystal's structure and ground state.", "r²SCAN+U can choose the wrong magnetic order, or give one to a crystal that really has none.", "A U can give moments to a compound with one d electron that really has none, as it does the metal SrVO₃, and VO₂, whose ions really pair."], "caution": "Some of these results are doubtful; see the notes after them.", "values": {"sites": {"V": {"Vzz_1e21_V_per_m2": 1.31, "asymmetry": 0.68, "Vzz_axis": "at 38° to its shortest bond (to O)", "isotope": "51V", "quadrupole_coupling_size_MHz": 1.65, "highest_NQR_line_MHz": 0.336}, "S": {"Vzz_1e21_V_per_m2": -1.42, "asymmetry": 0.97, "isotope": "33S", "quadrupole_coupling_size_MHz": 2.38, "highest_NQR_line_MHz": 1.37}, "O1": {"Vzz_1e21_V_per_m2": 14.5, "asymmetry": 0.15, "isotope": "17O", "quadrupole_coupling_size_MHz": 8.97, "highest_NQR_line_MHz": 2.68}, "O2": {"Vzz_1e21_V_per_m2": 14.3, "asymmetry": 0.2, "isotope": "17O", "quadrupole_coupling_size_MHz": 8.84, "highest_NQR_line_MHz": 2.63}, "O3": {"Vzz_1e21_V_per_m2": -1.1, "asymmetry": 0.74, "isotope": "17O", "quadrupole_coupling_size_MHz": 0.683, "highest_NQR_line_MHz": 0.189}, "O4": {"Vzz_1e21_V_per_m2": 14.5, "asymmetry": 0.14, "isotope": "17O", "quadrupole_coupling_size_MHz": 8.99, "highest_NQR_line_MHz": 2.69}}}, "structure": {"cell": {"a": 7.249, "b": 6.299, "c": 7.215}, "sites": [["V", "4c", 0.1624, 0.25, 0.2328], ["S", "4c", 0.3751, 0.25, 0.6283], ["O", "4c", 0.0474, 0.25, 0.9814], ["O", "4c", 0.2113, 0.25, 0.5072], ["O", "4c", 0.3781, 0.25, 0.1785], ["O", "8d", 0.1271, 0.564, 0.2517]], "relaxed_in": "r²SCAN+U (U = 1 eV on V)", "starting_structure": "a measured one from the Crystallography Open Database"}, "ground_state": {"method": "r²SCAN+U", "program": "dft", "energy_above_hull_meV_per_atom": 0, "magnetic_order": "antiferromagnetic"}, "notes_on_the_results": {"notes": ["By Löwdin's projections, V's d orbitals hold 3.16 electrons, and dxy + dx²−y² − (dxz + dyz)/2 − dz² is +0.13, with z along the axis of Vzz. These counts move charge from anions to cations, so they compare only between sites with like neighbours, and to about 0.03 electron. A positive imbalance makes Vzz more positive, but uneven p orbitals, which aren't counted, often outweigh it.", "Where the asymmetry is near 1, Vzz's sign and axis say little.", "The remaining notes are on the crystal's structure and ground state.", "The electrons with a U may settle in several states, and this is the lowest that a search found in this cell."]}, "run_times": {"this_property": ["r²SCAN+U single point with electric field gradients (28 atoms, 120 k-points, spin-polarised): 31 s on 16 vCPUs (AMD EPYC).", "r²SCAN+U single point (28 atoms, 120 k-points, spin-polarised): 47 s on 16 vCPUs (AMD EPYC).", "Together these used 21 vCPU-minutes."]}}